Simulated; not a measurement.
{"formula": "K4SiS4", "space_group": "P4_2/nmc", "property": "effective masses", "method": {"name": "r²SCAN+rVV10 without spin–orbit coupling or phonons, as the bare bands' conductivity masses, averaged over each edge's carriers at 300 K", "program": "The DFT code and BoltzTraP2 26.3.1", "known_error": "We have no test on bands as narrow as its holes', whose masses depend strongly on the functional, and whose real carriers often hop as small polarons, while in our tests the electrons' masses of 12 semiconductors were 8% off HSE06's."}, "notes": ["A carrier's mass is the harmonic mean over directions.", "The distance to the next band is the least at one k-point, among the states within 0.1 eV of the edge.", "The remaining notes are on the crystal's structure and ground state.", "The gap in r²SCAN+rVV10 is typically 20 to 30% too narrow, by our tests."], "caution": "The crystal's structure or ground state is in some doubt; see the notes after the results.", "structure": {"origin_choice": 2, "cell": {"a": 8.673, "c": 6.641}, "sites": [["K", "8g", 0.25, 0.0257, 0.5966], ["Si", "2a", 0.75, 0.25, 0.75], ["S", "8g", 0.25, 0.5449, 0.0705]], "relaxed_in": "r²SCAN+rVV10", "starting_structure": "a calculated one from the Alexandria database"}, "values": {"electron_mass_mₑ": 0.42, "electron_masses_by_direction_mₑ": {"in the ab plane": 0.4, "along c": 0.46}, "electron_density_of_states_mass_mₑ": 0.41, "effective_density_of_conduction_states_at_300_K_per_cm3": 6.5e+18, "conduction_bottom_at": "Γ", "distance_to_the_next_conduction_band_eV": 0.12, "hole_mass_mₑ": 6.8, "hole_masses_by_direction_mₑ": {"in the ab plane": 5.3, "along c": 15}, "hole_density_of_states_mass_mₑ": 6.8, "effective_density_of_valence_states_at_300_K_per_cm3": 4.5e+20, "valence_top_at": "Γ", "distance_to_the_next_valence_band_eV": 0.0}, "ground_state": {"method": "r²SCAN+rVV10", "program": "dft", "energy_above_hull_meV_per_atom": 20, "magnetic_order": "none"}, "notes_on_the_results": {"notes": ["The remaining notes are on the crystal's structure and ground state.", "The crystal lies 20 meV per atom above another structure of this formula, one built by analogy with a form of K₄GeS₄, in space group P-43n."]}, "run_times": {"this_property": ["r²SCAN+rVV10 single point with band energies, 5 runs (18 atoms, 24 k-points): from 4 s (bands at 24 k-points) to 31 s (bands at 320 k-points) on 16 vCPUs, summing to 71 s.", "BoltzTraP2, band interpolation and Boltzmann transport (18 atoms, 8 bands, 165 irreducible k-points): 3 s on 4 vCPUs (AMD EPYC).", "Together these used 19 vCPU-minutes."]}}